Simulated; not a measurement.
{"formula": "Rb2NiOsO6", "space_group": "P-3m1", "property": "relaxed structure and formation energy", "method": {"name": "r²SCAN+U (U = 2.4 eV on Ni)", "program": "dft", "known_error": "On oxides and halides with a U in our tests, it missed measured formation enthalpies by 0.03 eV per atom and volumes by 1% on average. Its competing phases and elements may have used any of our builds. Put on one zero, their energies agreed within 0.13 meV per atom in nine of ten, but about one magnetic run in fifty ended in another state."}, "notes": ["A learned potential took the relaxation's first steps, and DFT finished it. No distortion of lower symmetry was looked for, except any that an order of spins or orbitals brings, so the crystal may be unstable against one.", "The values with spin–orbit coupling rest on a further run, with no atom moved and the spins started along c. All the others leave it out.", "The hull is built from a list of measured and predicted phases of these elements, in the same method. Most of those were relaxed by a learned potential and then loosely by DFT, which in a few left the potential's cell as it was.", "The energies of the metals with a U, and of O₂, F₂ and Cl₂, each have a shift that is fitted to measured formation enthalpies.", "The formation energy is relative to bcc Rb, Ni's fitted energy, hcp Os and O₂'s fitted energy.", "Our list of phases has no other structure of this formula, so none was compared.", "Its gap is called direct or indirect in the zone of the magnetic cell, which is twice as large as the crystal's primitive cell and folds its bands.", "In our tests on oxides of divalent Mn or Ni, the gap in r²SCAN with a U was mostly too narrow, by up to 1.8 eV.", "r²SCAN+U can choose the wrong magnetic order, or give one to a crystal that really has none."], "caution": "Some of these results are doubtful; see the notes after them.", "structure": {"cell": {"a": 6.053, "c": 5.038}, "sites": [["Rb", "2d", "1/3", "2/3", 0.2334], ["Ni", "1a", 0, 0, 0], ["Os", "1b", 0, 0, 0.5], ["O", "6i", 0.1418, 0.8582, 0.7225]], "relaxed_in": "r²SCAN+U (U = 2.4 eV on Ni)", "before_relaxation": {"source": "a calculated one from the Alexandria database", "space_group": "P-3m1", "cell": {"a": 6.183, "c": 5.121}, "sites": [["Rb", "2d", "1/3", "2/3", 0.2407], ["Ni", "1a", 0, 0, 0], ["Os", "1b", 0, 0, 0.5], ["O", "6i", 0.1408, 0.8592, 0.7219]]}}, "values": {"formation_energy_eV_per_atom": -1.36, "energy_above_hull_meV_per_atom": 158, "band_gap_eV": 0.95, "gap_is_direct": true, "least_direct_gap_eV": 0.95, "density_g_per_cm3": 5.36, "volume_Å3_per_atom": 15.98, "magnetic_order": "antiferromagnetic", "kind_of_order_is_decided_in_this_method": false, "net_moment_μB_per_formula_unit": 0.0, "formation_energy_with_spin_orbit_eV_per_atom": -1.359, "band_gap_with_spin_orbit_eV": 0.89, "dimensions_of_bonding": 3, "is_polar": false, "nearest_neighbours_Å": {"Os–O": 1.86, "Ni–O": 2.04, "Rb–O": 3.05}, "neighbours": {"Rb": "12 O (6 at 3.05, 3 at 3.18 and 3 at 3.26 Å) [RbO₁₂ anticuboctahedron]", "Ni": "6 O at 2.04 Å [NiO₆ octahedron, angles 78 to 102°]", "Os": "6 O at 1.86 Å [OsO₆ octahedron]", "O": "1 Os at 1.86 Å, 1 Ni at 2.04 Å (Os–O–Ni 80°) and 4 Rb (2 at 3.05, 1 at 3.18 and 1 at 3.26 Å)"}, "shortest_distances_of_other_pairs_Å": {"Ni–Os": 2.52, "Rb–Ni": 3.69, "Rb–Os": 3.74}, "lowest_mixture_of_other_formulas": [{"formula": "Rb2OsO5", "space_group": "P6_3/m", "share_of_atoms": 0.8, "formation_energy_eV_per_atom": -1.589, "structure_is_by_analogy": true}, {"formula": "NiO", "space_group": "Fm-3m", "share_of_atoms": 0.2, "formation_energy_eV_per_atom": -1.234, "structure_is_from": "the Materials Project"}], "energy_above_that_mixture_meV_per_atom": 158}, "notes_on_the_results": {"notes": ["Through its 6 O, Ni shares faces with 2 Os. Through its 6 O, Os shares faces with 2 Ni. That count leaves out Rb.", "The magnetic order is undecided, since the lowest states are too close to rank with confidence.", "Occupations of the d shells' natural orbitals, out of 1 for each spin, with U = 2.4 eV on Ni: Ni, majority 1.00 × 2, 0.98 × 2, 0.97 and minority 0.99 × 2, 0.94, 0.23 × 2."]}, "run_times": {"relaxation_and_ground_state": ["The learned potential PET-OMat, first guess at the structure, which DFT may not use (10 atoms): 12 s on 4 vCPUs (AMD EPYC).", "r²SCAN+U single point, 8 runs: from 10 s (10 atoms, 150 k-points, light settings) to 33 s (10 atoms, 150 k-points, spin-polarised, light settings) on 4 vCPUs (Intel Xeon), summing to 3.1 min.", "r²SCAN+U single point, 5 runs (spin-polarised): from 12 s (20 atoms, 72 k-points, light settings) to 59 s (40 atoms, 72 k-points, light settings) on 16 vCPUs (Intel Xeon), summing to 2.1 min.", "r²SCAN+U relaxation (10 atoms, 150 k-points, spin-polarised, 6 steps): 13 s on 16 vCPUs (Intel Xeon).", "r²SCAN+U single point with band energies, 3 runs (20 atoms, spin-polarised): from 13 s (40 k-points, bands at 12 k-points) to 61 s (126 k-points, bands at 148 k-points) on 16 vCPUs (Intel Xeon), summing to 1.8 min.", "r²SCAN+U+SOC single point with band energies (20 atoms, 40 k-points, bands at 12 k-points): 32 s on 16 vCPUs (Intel Xeon).", "Together these used 87 vCPU-minutes."]}}